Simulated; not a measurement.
{"series": "Si on Ga in β-Ga₂O₃", "what_changes": "the dopant's concentration, and with it the shape of its ordered array", "about": "These values are gathered from the members' own records, and the series may have further members that aren't given here. A pair of members is compared in the methods that have both. The methods disagree on it if two put it in opposite orders, each by more than any stated margin, and it's otherwise too close to tell if one is within that margin. Signs are counted likewise. A percentage is null where the mean size is within the margin. Agreement between methods doesn't show that they're right.", "quantities": [{"quantity": "free electrons for each dopant, with holes negative", "methods_and_checks": ["Plane-wave PAW calculations in VASP 6.6.1 (our patched build) of ordered supercells with the undoped lattice, on r²SCAN's structures (with rVV10 in a layered host), with no spin–orbit coupling. Our own script unfolds their bands onto the host's."], "members": [{"member": "1.67% of the Ga sites (6.3×10²⁰ cm⁻³)", "note": "It takes the site Ga 4i, beside 4 O.", "r²SCAN": 1.0, "TASK": 1.0, "LAK": 1.0}, {"member": "2.5% of the Ga sites (9.5×10²⁰ cm⁻³)", "note": "It takes the site Ga 4i, beside 4 O.", "HSE06": 1.0, "r²SCAN": 1.0, "TASK": 1.0, "LAK": 1.0}, {"member": "4.17% of the Ga sites (1.6×10²¹ cm⁻³)", "note": "It takes the site Ga 4i, beside 4 O.", "HSE06": 1.0, "r²SCAN": 1.0, "TASK": 1.0, "LAK": 1.0}, {"member": "8.33% of the Ga sites (3.2×10²¹ cm⁻³)", "note": "It takes the site Ga 4i, beside 4 O.", "HSE06": 1.0, "r²SCAN": 1.0, "TASK": 1.0, "LAK": 1.0}], "agreement": {"margin": 0.15, "all methods": {"on_each_member's_sign": {"agree": 4, "disagree": 0}, "on_each_pair's_order": {"agree": 0, "disagree": 0, "too_close_to_tell": 6}}, "TASK against r²SCAN": {"on_each_member's_sign": {"agree": 4, "disagree": 0}, "on_each_pair's_order": {"agree": 0, "disagree": 0, "too_close_to_tell": 6}, "mean_difference": 0.0, "mean_absolute_difference_as_percent_of_the_mean_size": 0.0, "mean_absolute_difference_in_changes_between_members_as_percent_of_their_mean_size": null}, "LAK against r²SCAN": {"on_each_member's_sign": {"agree": 4, "disagree": 0}, "on_each_pair's_order": {"agree": 0, "disagree": 0, "too_close_to_tell": 6}, "mean_difference": 0.0, "mean_absolute_difference_as_percent_of_the_mean_size": 0.0, "mean_absolute_difference_in_changes_between_members_as_percent_of_their_mean_size": null}, "HSE06 against r²SCAN": {"on_each_member's_sign": {"agree": 3, "disagree": 0}, "on_each_pair's_order": {"agree": 0, "disagree": 0, "too_close_to_tell": 3}, "mean_difference": 0.0, "mean_absolute_difference_as_percent_of_the_mean_size": 0.0, "mean_absolute_difference_in_changes_between_members_as_percent_of_their_mean_size": null}}}, {"quantity": "the change in the gap between the host's band edges, at the undoped lattice, in eV", "methods_and_checks": ["Plane-wave PAW calculations in VASP 6.6.1 (our patched build) of ordered supercells with the undoped lattice, on r²SCAN's structures (with rVV10 in a layered host), with no spin–orbit coupling. Our own script unfolds their bands onto the host's. None of these functionals has the carriers' dynamical screening, which narrows a real doped crystal's gap, and only the hybrid has part of their exchange. The gap's narrowing by carriers missed our check: for Si in β-Ga₂O₃ and Zn in GaAs, HSE06 gave only about 12% of that inferred from measurements, and the meta-GGAs about 5%. For 11 isovalent dopants in tetrahedral hosts and In₂O₃, HSE06's change of gap, with the lattice free, always had the measured sign, and a median error of 0.02 eV, or 18% (15 to 34% in the meta-GGAs). It missed our check on the differences between one host's dopants. The array's shape matters. For 147 dopants in two shapes of cell, scaled to one concentration, r²SCAN's change of gap differed by a median of 0.012 eV (28% of it), and for one in ten by over 0.04 eV, or more than its own size. The edges are the host's own, at a point 0.70 Å⁻¹ from Γ and at Γ, and each is the mean of any states that the dopant splits, at one k-point of the cell. Its own states, a split-off one or another valley may lie further into the gap."], "members": [{"member": "1.67% of the Ga sites (6.3×10²⁰ cm⁻³)", "note": "It takes the site Ga 4i, beside 4 O.", "r²SCAN": -0.007, "TASK": -0.02, "LAK": -0.006}, {"member": "2.5% of the Ga sites (9.5×10²⁰ cm⁻³)", "note": "It takes the site Ga 4i, beside 4 O.", "HSE06": -0.107, "r²SCAN": -0.011, "TASK": -0.029, "LAK": -0.009}, {"member": "4.17% of the Ga sites (1.6×10²¹ cm⁻³)", "note": "It takes the site Ga 4i, beside 4 O.", "HSE06": -0.167, "r²SCAN": -0.017, "TASK": -0.042, "LAK": -0.016}, {"member": "8.33% of the Ga sites (3.2×10²¹ cm⁻³)", "note": "It takes the site Ga 4i, beside 4 O.", "HSE06": -0.288, "r²SCAN": -0.035, "TASK": -0.082, "LAK": -0.035}], "agreement": {"margin": 0.01, "all methods": {"on_each_member's_sign": {"agree": 2, "disagree": 0, "too_close_to_tell": 2}, "on_each_pair's_order": {"agree": 3, "disagree": 0, "too_close_to_tell": 3}}, "TASK against r²SCAN": {"on_each_member's_sign": {"agree": 3, "disagree": 0, "too_close_to_tell": 1}, "on_each_pair's_order": {"agree": 3, "disagree": 0, "too_close_to_tell": 3}, "mean_difference": -0.0258, "mean_absolute_difference_as_percent_of_the_mean_size": 147.1, "mean_absolute_difference_in_changes_between_members_as_percent_of_their_mean_size": 121.1}, "LAK against r²SCAN": {"on_each_member's_sign": {"agree": 2, "disagree": 0, "too_close_to_tell": 2}, "on_each_pair's_order": {"agree": 3, "disagree": 0, "too_close_to_tell": 3}, "mean_difference": 0.001, "mean_absolute_difference_as_percent_of_the_mean_size": 5.7, "mean_absolute_difference_in_changes_between_members_as_percent_of_their_mean_size": 6.7}, "HSE06 against r²SCAN": {"on_each_member's_sign": {"agree": 3, "disagree": 0}, "on_each_pair's_order": {"agree": 2, "disagree": 0, "too_close_to_tell": 1}, "mean_difference": -0.166, "mean_absolute_difference_as_percent_of_the_mean_size": 792.1, "mean_absolute_difference_in_changes_between_members_as_percent_of_their_mean_size": 654.2}}}, {"quantity": "the change in the gap once the lattice is free, in eV", "methods_and_checks": ["Plane-wave PAW calculations in VASP 6.6.1 (our patched build) of ordered supercells with the undoped lattice, on r²SCAN's structures (with rVV10 in a layered host), with no spin–orbit coupling. Our own script unfolds their bands onto the host's. None of these functionals has the carriers' dynamical screening, which narrows a real doped crystal's gap, and only the hybrid has part of their exchange. The gap's narrowing by carriers missed our check: for Si in β-Ga₂O₃ and Zn in GaAs, HSE06 gave only about 12% of that inferred from measurements, and the meta-GGAs about 5%. For 11 isovalent dopants in tetrahedral hosts and In₂O₃, HSE06's change of gap, with the lattice free, always had the measured sign, and a median error of 0.02 eV, or 18% (15 to 34% in the meta-GGAs). It missed our check on the differences between one host's dopants. The array's shape matters. For 147 dopants in two shapes of cell, scaled to one concentration, r²SCAN's change of gap differed by a median of 0.012 eV (28% of it), and for one in ten by over 0.04 eV, or more than its own size. The edges are the host's own, at a point 0.70 Å⁻¹ from Γ and at Γ, and each is the mean of any states that the dopant splits, at one k-point of the cell. Its own states, a split-off one or another valley may lie further into the gap. To that is added the undoped host's change of gap, in r²SCAN, under the strain that would free the doped cell."], "members": [{"member": "1.67% of the Ga sites (6.3×10²⁰ cm⁻³)", "note": "It takes the site Ga 4i, beside 4 O.", "r²SCAN": -0.017, "TASK": -0.03, "LAK": -0.016}, {"member": "2.5% of the Ga sites (9.5×10²⁰ cm⁻³)", "note": "It takes the site Ga 4i, beside 4 O.", "HSE06": -0.122, "r²SCAN": -0.026, "TASK": -0.044, "LAK": -0.025}, {"member": "4.17% of the Ga sites (1.6×10²¹ cm⁻³)", "note": "It takes the site Ga 4i, beside 4 O.", "HSE06": -0.193, "r²SCAN": -0.044, "TASK": -0.068, "LAK": -0.042}, {"member": "8.33% of the Ga sites (3.2×10²¹ cm⁻³)", "note": "It takes the site Ga 4i, beside 4 O.", "HSE06": -0.346, "r²SCAN": -0.093, "TASK": -0.14, "LAK": -0.093}], "agreement": {"margin": 0.01, "all methods": {"on_each_member's_sign": {"agree": 4, "disagree": 0}, "on_each_pair's_order": {"agree": 5, "disagree": 0, "too_close_to_tell": 1}}, "TASK against r²SCAN": {"on_each_member's_sign": {"agree": 4, "disagree": 0}, "on_each_pair's_order": {"agree": 5, "disagree": 0, "too_close_to_tell": 1}, "mean_difference": -0.0255, "mean_absolute_difference_as_percent_of_the_mean_size": 56.7, "mean_absolute_difference_in_changes_between_members_as_percent_of_their_mean_size": 43.9}, "LAK against r²SCAN": {"on_each_member's_sign": {"agree": 4, "disagree": 0}, "on_each_pair's_order": {"agree": 5, "disagree": 0, "too_close_to_tell": 1}, "mean_difference": 0.001, "mean_absolute_difference_as_percent_of_the_mean_size": 2.2, "mean_absolute_difference_in_changes_between_members_as_percent_of_their_mean_size": 2.4}, "HSE06 against r²SCAN": {"on_each_member's_sign": {"agree": 3, "disagree": 0}, "on_each_pair's_order": {"agree": 3, "disagree": 0}, "mean_difference": -0.166, "mean_absolute_difference_as_percent_of_the_mean_size": 305.5, "mean_absolute_difference_in_changes_between_members_as_percent_of_their_mean_size": 234.3}}}, {"quantity": "the Fermi level's depth into the conduction band, in eV", "methods_and_checks": ["Plane-wave PAW calculations in VASP 6.6.1 (our patched build) of ordered supercells with the undoped lattice, on r²SCAN's structures (with rVV10 in a layered host), with no spin–orbit coupling. Our own script unfolds their bands onto the host's. The rise of the absorption edge, or of the Fermi level over the valence edge, missed our check: for 10 donors in oxides and GaN, HSE06's was always above the measured one, by a median of 0.24 eV, or 82%, and the meta-GGAs' by 0.23 to 0.29 eV. It had the right order in 39 of the 41 pairs of one lab's samples that differ by over 0.05 eV. Between two shapes of cell, for 120 donors and acceptors in r²SCAN, the dopant's effect on the Fermi level differed by a median of 0.006 eV (2% of its depth), and for one in ten by over 0.04 eV (9%). Its effect on the mass differed by under 4% of the mass for nine in ten."], "members": [{"member": "1.67% of the Ga sites (6.3×10²⁰ cm⁻³)", "note": "It takes the site Ga 4i, beside 4 O.", "r²SCAN": 0.833, "TASK": 0.77, "LAK": 0.814}, {"member": "2.5% of the Ga sites (9.5×10²⁰ cm⁻³)", "note": "It takes the site Ga 4i, beside 4 O.", "HSE06": 1.06, "r²SCAN": 1.034, "TASK": 0.964, "LAK": 1.015}, {"member": "4.17% of the Ga sites (1.6×10²¹ cm⁻³)", "note": "It takes the site Ga 4i, beside 4 O.", "HSE06": 1.414, "r²SCAN": 1.343, "TASK": 1.266, "LAK": 1.324}, {"member": "8.33% of the Ga sites (3.2×10²¹ cm⁻³)", "note": "It takes the site Ga 4i, beside 4 O.", "HSE06": 1.984, "r²SCAN": 1.851, "TASK": 1.778, "LAK": 1.836}], "agreement": {"margin": 0.03, "all methods": {"on_each_member's_sign": {"agree": 4, "disagree": 0}, "on_each_pair's_order": {"agree": 6, "disagree": 0}}, "TASK against r²SCAN": {"on_each_member's_sign": {"agree": 4, "disagree": 0}, "on_each_pair's_order": {"agree": 6, "disagree": 0}, "mean_difference": -0.0707, "mean_absolute_difference_as_percent_of_the_mean_size": 5.6, "mean_absolute_difference_in_changes_between_members_as_percent_of_their_mean_size": 1.3}, "LAK against r²SCAN": {"on_each_member's_sign": {"agree": 4, "disagree": 0}, "on_each_pair's_order": {"agree": 6, "disagree": 0}, "mean_difference": -0.018, "mean_absolute_difference_as_percent_of_the_mean_size": 1.4, "mean_absolute_difference_in_changes_between_members_as_percent_of_their_mean_size": 0.4}, "HSE06 against r²SCAN": {"on_each_member's_sign": {"agree": 3, "disagree": 0}, "on_each_pair's_order": {"agree": 3, "disagree": 0}, "mean_difference": 0.0767, "mean_absolute_difference_as_percent_of_the_mean_size": 5.4, "mean_absolute_difference_in_changes_between_members_as_percent_of_their_mean_size": 13.1}}}, {"quantity": "the electrons' optical mass, in free electron masses", "methods_and_checks": ["Plane-wave PAW calculations in VASP 6.6.1 (our patched build) of ordered supercells with the undoped lattice, on r²SCAN's structures (with rVV10 in a layered host), with no spin–orbit coupling. Our own script unfolds their bands onto the host's. The masses missed our check against measured plasma energies: for 10 pairs of host and dopant, HSE06's median error was 32%, and the meta-GGAs' 19 to 34%. In HSE06, Mo in In₂O₃ got no mass, and counts as a miss. P in Ge was within 1%, Sn in In₂O₃ about 10% too light, C in GaAs 45% too heavy, and Nb in SrTiO₃ 65% too light. Two labs' masses for Al in ZnO themselves differ by a factor of 1.8. Between two shapes of cell, for 120 donors and acceptors in r²SCAN, the dopant's effect on the Fermi level differed by a median of 0.006 eV (2% of its depth), and for one in ten by over 0.04 eV (9%). Its effect on the mass differed by under 4% of the mass for nine in ten."], "members": [{"member": "1.67% of the Ga sites (6.3×10²⁰ cm⁻³)", "note": "It takes the site Ga 4i, beside 4 O.", "r²SCAN": 0.392, "TASK": 0.408, "LAK": 0.395}, {"member": "2.5% of the Ga sites (9.5×10²⁰ cm⁻³)", "note": "It takes the site Ga 4i, beside 4 O.", "HSE06": 0.406, "r²SCAN": 0.428, "TASK": 0.44, "LAK": 0.429}, {"member": "4.17% of the Ga sites (1.6×10²¹ cm⁻³)", "note": "It takes the site Ga 4i, beside 4 O.", "HSE06": 0.454, "r²SCAN": 0.489, "TASK": 0.497, "LAK": 0.488}, {"member": "8.33% of the Ga sites (3.2×10²¹ cm⁻³)", "note": "It takes the site Ga 4i, beside 4 O.", "HSE06": 0.549, "r²SCAN": 0.603, "TASK": 0.607, "LAK": 0.597}], "agreement": {"margin": 0.04, "all methods": {"on_each_member's_sign": {"agree": 4, "disagree": 0}, "on_each_pair's_order": {"agree": 5, "disagree": 0, "too_close_to_tell": 1}}, "TASK against r²SCAN": {"on_each_member's_sign": {"agree": 4, "disagree": 0}, "on_each_pair's_order": {"agree": 5, "disagree": 0, "too_close_to_tell": 1}, "mean_difference": 0.01, "mean_absolute_difference_as_percent_of_the_mean_size": 2.1, "mean_absolute_difference_in_changes_between_members_as_percent_of_their_mean_size": 5.8}, "LAK against r²SCAN": {"on_each_member's_sign": {"agree": 4, "disagree": 0}, "on_each_pair's_order": {"agree": 5, "disagree": 0, "too_close_to_tell": 1}, "mean_difference": -0.00075, "mean_absolute_difference_as_percent_of_the_mean_size": 0.6, "mean_absolute_difference_in_changes_between_members_as_percent_of_their_mean_size": 4.2}, "HSE06 against r²SCAN": {"on_each_member's_sign": {"agree": 3, "disagree": 0}, "on_each_pair's_order": {"agree": 3, "disagree": 0}, "mean_difference": -0.037, "mean_absolute_difference_as_percent_of_the_mean_size": 7.3, "mean_absolute_difference_in_changes_between_members_as_percent_of_their_mean_size": 18.3}}}, {"quantity": "the electrons' optical mass over that of the undoped host's rigid bands with as many, less one, in %", "methods_and_checks": ["Plane-wave PAW calculations in VASP 6.6.1 (our patched build) of ordered supercells with the undoped lattice, on r²SCAN's structures (with rVV10 in a layered host), with no spin–orbit coupling. Our own script unfolds their bands onto the host's. Between two shapes of cell, for 120 donors and acceptors in r²SCAN, the dopant's effect on the Fermi level differed by a median of 0.006 eV (2% of its depth), and for one in ten by over 0.04 eV (9%). Its effect on the mass differed by under 4% of the mass for nine in ten."], "members": [{"member": "1.67% of the Ga sites (6.3×10²⁰ cm⁻³)", "note": "It takes the site Ga 4i, beside 4 O.", "r²SCAN": 1.0, "TASK": 0.0, "LAK": 1.0}, {"member": "2.5% of the Ga sites (9.5×10²⁰ cm⁻³)", "note": "It takes the site Ga 4i, beside 4 O.", "HSE06": -1.0, "r²SCAN": 1.0, "TASK": 1.0, "LAK": 1.0}, {"member": "4.17% of the Ga sites (1.6×10²¹ cm⁻³)", "note": "It takes the site Ga 4i, beside 4 O.", "HSE06": -2.0, "r²SCAN": 1.0, "TASK": 1.0, "LAK": 1.0}, {"member": "8.33% of the Ga sites (3.2×10²¹ cm⁻³)", "note": "It takes the site Ga 4i, beside 4 O.", "HSE06": -2.0, "r²SCAN": 2.0, "TASK": 2.0, "LAK": 2.0}], "agreement": {"margin": 8.0, "all methods": {"on_each_member's_sign": {"agree": 0, "disagree": 0, "too_close_to_tell": 4}, "on_each_pair's_order": {"agree": 0, "disagree": 0, "too_close_to_tell": 6}}, "TASK against r²SCAN": {"on_each_member's_sign": {"agree": 0, "disagree": 0, "too_close_to_tell": 4}, "on_each_pair's_order": {"agree": 0, "disagree": 0, "too_close_to_tell": 6}, "mean_difference": -0.25, "mean_absolute_difference_as_percent_of_the_mean_size": null, "mean_absolute_difference_in_changes_between_members_as_percent_of_their_mean_size": null}, "LAK against r²SCAN": {"on_each_member's_sign": {"agree": 0, "disagree": 0, "too_close_to_tell": 4}, "on_each_pair's_order": {"agree": 0, "disagree": 0, "too_close_to_tell": 6}, "mean_difference": 0.0, "mean_absolute_difference_as_percent_of_the_mean_size": null, "mean_absolute_difference_in_changes_between_members_as_percent_of_their_mean_size": null}, "HSE06 against r²SCAN": {"on_each_member's_sign": {"agree": 0, "disagree": 0, "too_close_to_tell": 3}, "on_each_pair's_order": {"agree": 0, "disagree": 0, "too_close_to_tell": 3}, "mean_difference": -3.0, "mean_absolute_difference_as_percent_of_the_mean_size": null, "mean_absolute_difference_in_changes_between_members_as_percent_of_their_mean_size": null}}}, {"quantity": "the rise of the vertical absorption edge with electrons, at the undoped lattice, in eV", "methods_and_checks": ["Plane-wave PAW calculations in VASP 6.6.1 (our patched build) of ordered supercells with the undoped lattice, on r²SCAN's structures (with rVV10 in a layered host), with no spin–orbit coupling. Our own script unfolds their bands onto the host's. None of these functionals has the carriers' dynamical screening, which narrows a real doped crystal's gap, and only the hybrid has part of their exchange. The rise of the absorption edge, or of the Fermi level over the valence edge, missed our check: for 10 donors in oxides and GaN, HSE06's was always above the measured one, by a median of 0.24 eV, or 82%, and the meta-GGAs' by 0.23 to 0.29 eV. It had the right order in 39 of the 41 pairs of one lab's samples that differ by over 0.05 eV."], "members": [{"member": "1.67% of the Ga sites (6.3×10²⁰ cm⁻³)", "note": "It takes the site Ga 4i, beside 4 O.", "r²SCAN": 0.827, "TASK": 0.752, "LAK": 0.809}, {"member": "2.5% of the Ga sites (9.5×10²⁰ cm⁻³)", "note": "It takes the site Ga 4i, beside 4 O.", "HSE06": 0.963, "r²SCAN": 1.026, "TASK": 0.939, "LAK": 1.008}, {"member": "4.17% of the Ga sites (1.6×10²¹ cm⁻³)", "note": "It takes the site Ga 4i, beside 4 O.", "HSE06": 1.262, "r²SCAN": 1.331, "TASK": 1.231, "LAK": 1.313}, {"member": "8.33% of the Ga sites (3.2×10²¹ cm⁻³)", "note": "It takes the site Ga 4i, beside 4 O.", "HSE06": 1.719, "r²SCAN": 1.828, "TASK": 1.7, "LAK": 1.81}], "agreement": {"margin": 0.03, "all methods": {"on_each_member's_sign": {"agree": 4, "disagree": 0}, "on_each_pair's_order": {"agree": 6, "disagree": 0}}, "TASK against r²SCAN": {"on_each_member's_sign": {"agree": 4, "disagree": 0}, "on_each_pair's_order": {"agree": 6, "disagree": 0}, "mean_difference": -0.0975, "mean_absolute_difference_as_percent_of_the_mean_size": 7.8, "mean_absolute_difference_in_changes_between_members_as_percent_of_their_mean_size": 5.2}, "LAK against r²SCAN": {"on_each_member's_sign": {"agree": 4, "disagree": 0}, "on_each_pair's_order": {"agree": 6, "disagree": 0}, "mean_difference": -0.018, "mean_absolute_difference_as_percent_of_the_mean_size": 1.4, "mean_absolute_difference_in_changes_between_members_as_percent_of_their_mean_size": 0.0}, "HSE06 against r²SCAN": {"on_each_member's_sign": {"agree": 3, "disagree": 0}, "on_each_pair's_order": {"agree": 3, "disagree": 0}, "mean_difference": -0.0803, "mean_absolute_difference_as_percent_of_the_mean_size": 5.8, "mean_absolute_difference_in_changes_between_members_as_percent_of_their_mean_size": 5.7}}}, {"quantity": "the lattice's mean linear strain over the dopants' density, in Å³", "methods_and_checks": ["r²SCAN in VASP 6.6.1 (our patched build): the stress of an ordered supercell, relaxed at the undoped lattice, over the host's stiffness. Against measured lattices, for 17 dopants in Si, Ge, diamond, GaAs, GaSb and two oxides, the median error in the strain over the dopants' density was 0.25 Å³, or 9%, with every sign right, which passed our check. In those oxides, Nb's in SrTiO₃ was 1% too large, and Sn's in In₂O₃ 37% too small. It has no layered host."], "members": [{"member": "1.67% of the Ga sites (6.3×10²⁰ cm⁻³)", "note": "It takes the site Ga 4i, beside 4 O.", "r²SCAN": 0.67}, {"member": "2.5% of the Ga sites (9.5×10²⁰ cm⁻³)", "note": "It takes the site Ga 4i, beside 4 O.", "r²SCAN": 0.69}, {"member": "4.17% of the Ga sites (1.6×10²¹ cm⁻³)", "note": "It takes the site Ga 4i, beside 4 O.", "r²SCAN": 0.69}, {"member": "8.33% of the Ga sites (3.2×10²¹ cm⁻³)", "note": "It takes the site Ga 4i, beside 4 O.", "r²SCAN": 0.77}]}]}